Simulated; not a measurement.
{"formula": "Li4Ca3Si2N6", "space_group": "C2/m", "property": "Bader charges", "method": {"name": "r²SCAN, with Bader's analysis of the density", "program": "our DFT code", "known_error": "In our tests on over 100 crystals, our DFT code's and VASP's mean charges of an element differed by 0.01 e in the median, and by about 0.3 e at most, in perchlorates, where our DFT code's match a calculation with all the electrons."}, "notes": ["A Bader charge is not an oxidation state: in a salt it's usually smaller, and in an alloy it also counts how the atoms share the space.", "Our own script averages the atoms' charges, and gives any maximum of the density on a bond between two like atoms of a non-metal or metalloid to those atoms.", "The remaining notes are on the crystal's structure and ground state.", "The gap in r²SCAN is typically 20 to 30% too narrow, by our tests."], "values": {"mean_charges_e": {"Li": 0.86, "Ca": 1.47, "Si": 3.09, "N": -2.34}, "mean_basin_volumes_Å3": {"Li": 3.0, "Ca": 12.4, "Si": 3.4, "N": 18.4}}, "structure": {"cell": {"a": 5.775, "b": 9.679, "c": 5.958, "beta": 90.55}, "sites": [["Li", "8j", 0.1394, 0.3244, 0.8744], ["Ca", "2a", 0, 0, 0], ["Ca", "4h", 0, 0.1855, 0.5], ["Si", "4i", 0.3818, 0, 0.6693], ["N", "4i", 0.3071, 0, 0.3676], ["N", "8j", 0.2146, 0.3506, 0.2093]], "relaxed_in": "r²SCAN", "starting_structure": "a calculated one from the Materials Project"}, "ground_state": {"method": "r²SCAN", "program": "our DFT code", "energy_above_hull_meV_per_atom": 0, "magnetic_order": "none"}, "run_times": {"this_property": ["Our DFT code, r²SCAN single point with Bader charges (15 atoms, 240 k-points): 7 s on 16 vCPUs (AMD EPYC)."]}}